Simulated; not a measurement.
{"formula": "HfTiCu2Si4", "space_group": "P4mm", "property": "Bader charges", "method": {"name": "r²SCAN, with Bader's analysis of the density", "program": "our DFT code", "known_error": "In our tests on over 100 crystals, our DFT code's and VASP's mean charges of an element differed by 0.01 e in the median, and by about 0.3 e at most, in perchlorates, where our DFT code's match a calculation with all the electrons."}, "notes": ["Sites are numbered by element in the order of the structure's list, and are given only where an element's atoms differ by 0.05 e or more.", "A Bader charge is not an oxidation state: in a salt it's usually smaller, and in an alloy it also counts how the atoms share the space.", "Our own script averages the atoms' charges, and gives any maximum of the density on a bond between two like atoms of a non-metal or metalloid to those atoms.", "Electrons between the atoms, as in an electride, count as an atom's unless the density has a maximum there.", "The values leave out spin–orbit coupling."], "structure": {"cell": {"a": 3.617, "c": 8.756}, "sites": [["Hf", "1a", 0, 0, 0], ["Ti", "1b", 0.5, 0.5, 0.4655], ["Cu", "2c", 0.5, 0, 0.7212], ["Si", "1a", 0, 0, 0.5408], ["Si", "1b", 0.5, 0.5, 0.8981], ["Si", "2c", 0.5, 0, 0.2421]], "relaxed_in": "r²SCAN", "starting_structure": "a calculated one from the Open Quantum Materials Database"}, "values": {"mean_charges_e": {"Hf": 1.51, "Ti": 1.32, "Cu": -0.27, "Si": -0.57}, "charges_of_unlike_sites_e": {"Si1": -0.52, "Si2": -0.68, "Si3": -0.54}, "mean_basin_volumes_Å3": {"Hf": 13.4, "Ti": 9.9, "Cu": 12.2, "Si": 16.7}}, "ground_state": {"method": "r²SCAN", "program": "our DFT code", "energy_above_hull_meV_per_atom": 14, "magnetic_order": "none"}, "run_times": {"this_property": ["Our DFT code, r²SCAN single point with Bader charges (8 atoms, 768 k-points): 39 s on 4 vCPUs (AMD EPYC)."]}}